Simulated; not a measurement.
{"formula": "TmLuCu2O2Se2", "space_group": "P4mm", "property": "orbital make-up of the electronic states", "method": {"name": "r²SCAN, with Löwdin's projections of the states", "program": "our DFT code", "known_error": "In our tests on 61 crystals, our DFT code and VASP agreed within 0.05 eV on a centre and 1 point on a share nine times in ten, but another choice of orbitals often changes a share by 10 to 60% of itself, and typically moves a centre by 0.1 eV, or by 0.3 for an early metal's d and 0.7 for a metal's p."}, "notes": ["Our DFT code projects the states on free atoms' orbitals, made orthogonal by Löwdin's method, and our own script averages over energy, so counts and shares are approximate.", "A shell's centre is the mean energy of the middle 80% of its filled states, over all its element's atoms, and its marks are the means around their 10% and 90% points. Its count includes its share of the bonds, so a formally empty shell has one too.", "What a shell has below the lowest energy that is counted, as in the 2s bands of N, O and F, is left out, so its count can be short.", "Energies are from the valence-band top, and states are counted down to −12 eV. A shell may have gaps between its marks, so its centre is a mean and needn't be a level. Weight in a distant band can pull a mark far out, and the centre too.", "The shares of the highest filled and the lowest empty state are means over any states that are degenerate with them. Those within 0.3 eV can differ, since a flatter band nearby can outweigh that state.", "The d shells of Tm and Lu are wide enough to take in part of the neighbours' states, so their weight in the filled states can be too high.", "r²SCAN puts Lu's filled 4f levels too high, so their centre is too shallow.", "These states are calculated without spin–orbit coupling, which would split Lu 4f and Se 4p.", "The remaining notes are on the crystal's structure and ground state.", "Tm is calculated as trivalent, with its 4f electrons held in the core, so their moment and levels are left out. Its PAW file is pslibrary's, regenerated with an added f projector that was set by agreement with VASP.", "Tm's empty 4f level may really lie below the conduction band, and narrow the gap.", "r²SCAN puts Cu's and Ag's filled d levels too high, so such a compound's gap is typically 0.6 to 1.1 eV too narrow, and can close."], "caution": "Some of these results are doubtful; see the notes after them.", "structure": {"cell": {"a": 3.804, "c": 8.73}, "sites": [["Tm", "1a", 0, 0, 0], ["Lu", "1b", 0.5, 0.5, 0.2494], ["Cu", "2c", 0.5, 0, 0.6247], ["O", "2c", 0.5, 0, 0.1247], ["Se", "1a", 0, 0, 0.4382], ["Se", "1b", 0.5, 0.5, 0.8107]], "relaxed_in": "r²SCAN", "starting_structure": "a calculated one from the Open Quantum Materials Database"}, "values": {"filled_shells": {"Tm 5d": {"electrons_per_atom": 1.3, "centre_eV": -4.67, "lower_mark_eV": -6.1, "upper_mark_eV": -2.0}, "Lu 5d": {"electrons_per_atom": 1.3, "centre_eV": -4.62, "lower_mark_eV": -6.1, "upper_mark_eV": -1.9}, "Lu 4f": {"electrons_per_atom": 14.0, "centre_eV": -4.47, "lower_mark_eV": -4.8, "upper_mark_eV": -4.0}, "Cu 3d": {"electrons_per_atom": 9.8, "centre_eV": -2.12, "lower_mark_eV": -3.8, "upper_mark_eV": -0.9}, "O 2p": {"electrons_per_atom": 4.9, "centre_eV": -4.39, "lower_mark_eV": -5.9, "upper_mark_eV": -2.9}, "Se 4p": {"electrons_per_atom": 4.9, "centre_eV": -3.67, "lower_mark_eV": -5.9, "upper_mark_eV": -0.7}}, "shares_within_0.3_eV_of_the_valence_band_top_percent": {"Se 4p": 50, "Cu 3d": 40, "O 2p": 2, "Lu 5d": 2, "Tm 5d": 2, "the rest": 3}, "shares_within_0.3_eV_of_the_conduction_band_bottom_percent": {"Se 4p": 15, "Lu 5d": 5, "Tm 5d": 3, "O 2p": 1, "the rest": 75}, "shares_of_the_highest_filled_state_percent": {"Se 4p": 54, "Cu 3d": 38, "O 2p": 4, "Lu 5d": 2, "Tm 5d": 1, "the rest": 1}, "shares_of_the_lowest_empty_state_percent": {"Se 4p": 11, "Lu 5d": 4, "Tm 5d": 2, "the rest": 82}}, "ground_state": {"method": "r²SCAN", "program": "our DFT code", "energy_above_hull_meV_per_atom": 31, "magnetic_order_without_4f_moments": "none"}, "notes_on_the_results": {"notes": ["The rest of the states lies in shells that aren't named, such as most elements' outer s, or in no orbital, as between the atoms. At the conduction-band bottom it is so large that the named shells are a poor description. Most metals' empty p shells aren't projected on, so their neighbours' counts and shares take in part of that weight."]}, "run_times": {"this_property": ["Our DFT code, r²SCAN single point with density of states (8 atoms, 147 k-points, 1,575-point k-mesh for the density of states): 25 s on 16 vCPUs (Intel Xeon)."]}}